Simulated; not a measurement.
{"formula": "YCuAl3", "space_group": "I4mm", "property": "relaxed structure and formation energy", "method": {"name": "r²SCAN", "program": "our DFT code", "known_error": "On alloys and other crystals with few anions or none in our tests, it missed measured formation enthalpies by 0.05 eV per atom and volumes by 1.5% on average. Its competing phases and elements may have used one too. Put on one zero, their energies agreed within 0.13 meV per atom in nine of ten, but about one magnetic run in fifty ended in another state."}, "notes": ["A learned potential took the relaxation's first steps, and DFT finished it. No distortion of lower symmetry was looked for, except any that an order of spins or orbitals brings, so the crystal may be unstable against one.", "The hull is built from a list of measured and predicted phases of these elements, in the same method. Most of those were relaxed by a learned potential and then loosely by DFT, which in a few left the potential's cell as it was.", "In our tests the cohesive energies of 22 transition metals missed by 0.4 eV per atom on average, and a compound carries its elements' errors in proportion.", "The states at the Fermi level are averaged over about 0.1 eV.", "A label such as Al1 counts that element's sites, in the structure's order.", "The formation energy is relative to hcp Y (ferromagnetic in r²SCAN, unlike the real metal; the moments lower that metal by about 40 meV per Y atom), fcc Cu and fcc Al.", "Our list of phases has no other structure of this formula, so none was compared."], "values": {"formation_energy_eV_per_atom": -0.488, "energy_above_hull_meV_per_atom": 0, "cohesive_energy_eV_per_atom": 4.25, "band_gap_eV": 0.0, "states_at_fermi_level_per_eV_per_atom": 0.25, "unenhanced_sommerfeld_coefficient_mJ_per_K2_per_mol_of_atoms": 0.58, "density_g_per_cm3": 4.29, "volume_Å3_per_atom": 18.07, "magnetic_order": "none", "dimensions_of_bonding": 3, "is_polar": true, "nearest_neighbours_Å": {"Cu–Al": 2.34, "Y–Al": 3.08}, "neighbours": {"Y": "12 Al (4 at 3.08, 4 at 3.34 and 4 at 3.39 Å) and 4 Cu at 3.20 Å", "Cu": "5 Al (1 at 2.34 and 4 at 2.43 Å) and 4 Y at 3.20 Å", "Al1": "1 Cu at 2.34 Å, 4 Al at 2.67 Å and 4 Y at 3.08 Å", "Al2": "2 Cu at 2.43 Å, 6 Al (2 at 2.67 and 4 at 2.91 Å) and 4 Y (2 at 3.34 and 2 at 3.39 Å) [distorted cuboctahedron]"}, "lowest_mixture_of_other_formulas": [{"formula": "Y3Cu2Al7", "space_group": "R-3m", "share_of_atoms": 0.533, "formation_energy_eV_per_atom": -0.539, "structure_is_from": "the Materials Project"}, {"formula": "YCu5Al7", "space_group": "Imm2", "share_of_atoms": 0.289, "formation_energy_eV_per_atom": -0.376, "structure_is_from": "the Materials Project"}, {"formula": "YAl3", "space_group": "P6_3/mmc", "share_of_atoms": 0.178, "formation_energy_eV_per_atom": -0.468, "structure_is_from": "the Materials Project"}], "energy_above_that_mixture_meV_per_atom": -8}, "structure": {"cell": {"a": 4.116, "c": 10.662}, "sites": [["Y", "2a", 0, 0, 0], ["Cu", "2a", 0, 0, 0.3743], ["Al", "2a", 0, 0, 0.5934], ["Al", "4b", 0, 0.5, 0.2528]], "relaxed_in": "r²SCAN", "before_relaxation": {"source": "a calculated one from the Alexandria database", "space_group": "I4mm", "cell": {"a": 4.138, "c": 10.726}, "sites": [["Y", "2a", 0, 0, 0], ["Cu", "2a", 0, 0, 0.3759], ["Al", "2a", 0, 0, 0.5949], ["Al", "4b", 0, 0.5, 0.2532]]}}, "repeats": [{"of": "relaxation and ground state", "report": ["VASP relaxed YCuAl₃ again in r²SCAN, from our DFT code's structure but with its own starting spins, with VASP's own PAW files and energies of the elements. Our DFT code's values are in brackets.", "It has space group I4mm, with a = 4.112 Å (4.116 Å), c = 10.670 Å (10.662 Å), and no atom shifted by more than 0.012 Å within the cell.", "Formation energy: −0.488 eV per atom (−0.488).", "Volume: 18.04 Å³ per atom (18.07).", "Gap: 0.00 eV (0.00)."], "run_times": {"this_calculation": ["The learned potential PET-OMat, finite-difference Hessian to precondition DFT's relaxation, 2 runs (5 atoms): 9 to 10 s each on 4 vCPUs (Intel Xeon)."]}}], "notes_on_the_results": {"notes": ["The relaxed crystal is itself among the listed phases, one built by analogy with a form of HoCuAl₃.", "No lower state came from starting with parallel spins."]}, "run_times": {"relaxation_and_ground_state": ["The learned potential PET-MAD, first guess at the structure, which DFT may not use (5 atoms): 12 s on 4 vCPUs (Intel Xeon).", "Our DFT code, r²SCAN single point, 5 runs (5 atoms): from 7 s (400 k-points, light settings) to 11 s (972 k-points) on 4 vCPUs (AMD EPYC), summing to 48 s.", "Our DFT code, r²SCAN relaxation (5 atoms, 400 k-points, 6 steps): 13 s on 4 vCPUs (AMD EPYC).", "Our DFT code, r²SCAN single point with band energies (5 atoms, 512 k-points, bands at 210 k-points): 16 s on 4 vCPUs (AMD EPYC).", "Together these used 5.9 vCPU-minutes."]}}